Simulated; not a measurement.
{"formula": "La2Rh7", "space_group": "R-3m", "property": "orbital make-up of the electronic states", "method": {"name": "r²SCAN, with Löwdin's projections of the states", "program": "our DFT code", "known_error": "In our tests on 61 crystals, our DFT code and VASP agreed within 0.05 eV on a centre and 1 point on a share nine times in ten, but another choice of orbitals often changes a share by 10 to 60% of itself, and typically moves a centre by 0.1 eV, or by 0.3 for an early metal's d and 0.7 for a metal's p."}, "notes": ["Our DFT code projects the states on free atoms' orbitals, made orthogonal by Löwdin's method, and our own script averages over energy, so counts and shares are approximate.", "A shell's centre is the mean energy of the middle 80% of its filled states, over all its element's atoms, and its marks are the means around their 10% and 90% points. Its count includes its share of the bonds, so a formally empty shell has one too.", "Energies are from the Fermi level, and states are counted down to −12 eV, or −17 for La 5d. A shell may have gaps between its marks, so its centre is a mean and needn't be a level. Weight in a distant band can pull a mark far out, and the centre too.", "Densities of states are of both spins, and are converged to about 5%, except beside narrow peaks and in dips. Those at the Fermi level are averaged over about 0.1 eV, so beside a steep edge they take in its tail.", "The rest of the states lies in shells that aren't named, such as most elements' outer s, or in no orbital, as between the atoms. Most metals' empty p shells aren't projected on, so their neighbours' counts and shares take in part of that weight.", "The d shell of La is wide enough to take in part of the neighbours' states, so its weight in the filled states and at the Fermi level can be too high.", "The f shell of La is empty in the free atom, so its count is mixed in from other states, and its weight in the filled states and at the Fermi level depends much on the projection."], "values": {"filled_shells": {"La 5d": {"electrons_per_atom": 2.1, "centre_eV": -2.52, "lower_mark_eV": -4.5, "upper_mark_eV": -0.7}, "La 4f": {"electrons_per_atom": 0.2, "centre_eV": -1.69, "lower_mark_eV": -3.8, "upper_mark_eV": -0.4}, "Rh 4d": {"electrons_per_atom": 8.2, "centre_eV": -2.44, "lower_mark_eV": -4.4, "upper_mark_eV": -0.6}}, "states_at_the_fermi_level_per_eV_per_atom": 0.92, "mean_states_per_eV_per_atom_in_ranges_from_the_fermi_level": {"−1.5 to 0 eV": 1.56, "−0.3 to 0 eV": 1.14, "0 to 0.3 eV": 0.91, "0 to 1.5 eV": 0.7}, "shares_at_the_fermi_level_percent": {"Rh 4d": 81, "La 5d": 8, "La 4f": 1, "the rest": 10}, "states_at_the_fermi_level_per_eV_per_atom_of_its_element": {"La 5d": 0.31, "La 4f": 0.052, "Rh 4d": 0.95}}, "structure": {"cell": {"a": 5.301, "c": 39.525}, "sites": [["La", "6c", 0, 0, 0.3534], ["La", "6c", 0, 0, 0.4497], ["Rh", "3a", 0, 0, 0], ["Rh", "6c", 0, 0, 0.1116], ["Rh", "6c", 0, 0, 0.2219], ["Rh", "9d", 0.5, 0, 0.5], ["Rh", "18h", 0.1668, 0.8332, 0.7243]], "relaxed_in": "r²SCAN", "starting_structure": "a calculated one from the Materials Project"}, "ground_state": {"method": "r²SCAN", "program": "our DFT code", "energy_above_hull_meV_per_atom": 10, "magnetic_order": "none"}, "notes_on_the_results": {"notes": ["Within 1.5 eV of the Fermi level the density of states, per eV and atom and averaged over about 0.1 eV, is highest (1.96) at −0.70 eV. Within 1.5 eV of the Fermi level it is lowest (0.41) at the upper end of that range."]}, "run_times": {"this_property": ["Our DFT code, r²SCAN single point with density of states (18 atoms, 8×8×8 k-mesh, 15×15×15 k-mesh for the density of states): 1.9 min on 16 vCPUs (AMD EPYC)."]}}